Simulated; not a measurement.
{"formula": "LiHoW2O8", "space_group": "P2/c", "property": "band gap under pressure", "method": {"name": "r²SCAN, from cells of slightly less and more volume with the shape and atoms relaxed, at 0 K", "program": "our DFT code", "known_error": "In our tests of r²SCAN on nine mostly stiff crystals without moments, the gap's dE/d ln V was on average 1.0 eV from the measured one and its dE/dP 7 meV per GPa, though a soft crystal's error per GPa can be many times that; none of those tests used our PAW files with 4f in the core."}, "notes": ["With 4f held in the core, the band edges are those of the other electrons, and the real crystal may have a 4f level between them.", "The slopes leave out spin–orbit coupling, which can change them.", "The remaining notes are on the crystal's structure and ground state.", "Ho is calculated as trivalent, with its 4f electrons held in the core, so their moment and levels are left out. Its PAW file is pslibrary's, regenerated with an added f projector that was set by agreement with VASP.", "The gap in r²SCAN is usually too narrow, but the 4f levels that are left out, above all Pr's and Tb's, can really lie inside a wide gap, and make the real one narrower still.", "The ground state's values with spin–orbit coupling are our DFT code's without it, plus the changes that VASP finds in r²SCAN, since our DFT code can't add it with our PAW files that hold 4f electrons in the core."], "caution": "Some of these results are doubtful; see the notes after them.", "structure": {"cell": {"a": 4.976, "b": 5.842, "c": 10.849, "beta": 113.82}, "sites": [["Li", "2e", 0, 0.2615, 0.25], ["Ho", "2f", 0.5, 0.6925, 0.25], ["W", "4g", 0.2658, 0.1813, 0.0176], ["O", "4g", 0.1483, 0.1085, 0.5955], ["O", "4g", 0.2268, 0.373, 0.1364], ["O", "4g", 0.2867, 0.3692, 0.8919], ["O", "4g", 0.3527, 0.0864, 0.3863]], "relaxed_in": "r²SCAN", "starting_structure": "a calculated one from the Materials Project"}, "values": {"gap_slope_with_pressure_meV_per_GPa": -0.7, "gap_slope_with_log_volume_eV": 0.05, "least_direct_gap_slope_with_log_volume_eV": -0.04, "hydrostatic_bulk_modulus_GPa": 83.4}, "ground_state": {"method": "r²SCAN", "program": "our DFT code", "energy_above_hull_meV_per_atom": 0, "band_gap_eV": 4.03, "band_gap_with_spin_orbit_eV": 3.99, "magnetic_order_without_4f_moments": "none"}, "notes_on_the_results": {"notes": ["With 2% less and more volume (steps of 0.02 in ln V), and the shape and atoms relaxed, the pressure changes by +1.67 and −1.66 GPa, which is a bulk modulus of 83.4 GPa. Each 1% of volume changes a by 0.10%, b by 0.78% and c by 0.36%, and the angles too.", "The r²SCAN gap changes by +2 meV when squeezed and by +4 meV when stretched, so dE/d ln V is 0.05 eV and dE/dP is −0.7 meV per GPa. The two sides differ, so that slope is rough.", "The least direct gap changes by −1 meV when squeezed and by −3 meV when stretched, so its dE/d ln V is −0.04 eV and its dE/dP is 0.4 meV per GPa. The two sides differ, so that slope is rough.", "A slope of under 1 eV in the volume is within the method's error, so even its sign is unsure."]}, "run_times": {"this_property": ["Our DFT code, r²SCAN relaxation in a fixed cell, 7 runs (24 atoms, 140 k-points): from 25 s (5 steps) to 60 s (7 steps) on 16 vCPUs (AMD EPYC), summing to 4.0 min.", "Our DFT code, r²SCAN single point with band energies, 3 runs (24 atoms, 36 k-points): from 9 s (bands at 57 k-points) to 12 s (bands at 61 k-points) on 16 vCPUs (AMD EPYC), summing to 31 s.", "Together these used 73 vCPU-minutes."]}}